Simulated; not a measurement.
{"step": "CH3OH* → CH2OH* + H*", "covered_by": "O*, 12 in the cell, or 8.9 a nm²", "face": "Ru(10-15)", "about": "Part of a network of reactions for the thermal atomic layer deposition of Ru on itself. The slab was cut from the crystal at rev-vdW-DF2's lattice (a = 2.711, c = 4.276 Å), and is 7.2 Å thick, with its lowest 50% of atoms held. It has narrow (0001) terraces, between steps of both close-packed sorts. In rev-vdW-DF2's tests of this slab with Cl, CO and an adatom, a finer k-mesh than the energies' moved an energy of adsorption by up to 0.01 eV (0.6%), a wider cell (where the site was the same) by 0.01 eV (0.6%), and more held layers by 0.13 eV (7.0%), where the percentages are of those energies' mean size.", "method": "Plane-wave PAW DFT in our DFT code. rev-vdW-DF2 made the structures and vibrations, from starts that learned potentials proposed, and r²SCAN+rVV10, optB88-vdW and RPBE are single points on those structures. optB88-vdW is close kin to rev-vdW-DF2, so their agreement shows little. RPBE has no dispersion, so it binds large fragments too weakly, to the slab and to each other. A star marks what is adsorbed. Energies are electronic, with no zero-point energy unless they say so. PET-MAD ran with D3 dispersion. The slab is Ru80, with its lowest 40 atoms held, in a cell of 1.35 nm² by 25 Å, with a dipole correction. Its k-mesh is 2×2 shifted for structures and 3×3 for energies, which are extrapolated from a Gaussian smearing of 0.2 eV. Each energy had a search for lower electronic states. rev-vdW-DF2's also tested for a magnet, and the other methods have spin only where it found one. In a bond or a structure the slab's atoms are marked (s) and the layer's (l), and z is from the slab's highest atom under the layer alone. Atoms count as bonded within 1.22 times the sum of their covalent radii plus 0.1 Å, and hollows of different stacking aren't told apart. Wavenumbers are with the slab held still, so by the reduced mass the stretch of a bond to one of its atoms is too low, by up to about half where that atom is much the lighter. The layer is held still too, so the stretch of a heavy atom's bond to one of its light atoms can be several times too low. The layer's copies are spectators, and whatever the equation names is added to them. Every structure has that same count, which stay whole on the slab but are arranged anew, and its energy is taken against the layer alone, as its own search arranged it, which needn't be the lowest way. What is added can squeeze the spectators into the rest of a small cell, which can cost more than on a wide face at this coverage. Only a metal atom that is added, bare or in a complex, may bond to spectators, and not if one of its ligands is their like. Any other bond to one counts as another species, and so as another step. Whether such a layer would form, or last at a process's temperature, isn't tested here. Each reactant and product is at its lowest found, in a cell of its own with the whole layer.", "the_layer_alone_in_rev-vdW-DF2": {"copies_by_their_bonds": {"O to 3 Ru": 8, "O to 2 Ru": 4}}, "search": "The learned potential PET-MAD began 18 scans and 40 guesses with the bonds half made, tried tops in 64 further arrangements of the spectators, and refined the lowest. DFT tried 2 of its lowest paths, and a lower one may exist. Moves between sites, of the spectators too, are taken to be faster than the step.", "known_errors": ["Against 15 barriers of small molecules on Ru, Rh, Ir and NiAl, derived from measurements (three are those of functionals that match molecular beams, one of them RPBE), the mean absolute error was 0.41 eV (46% of the mean size) in rev-vdW-DF2, 0.50 (55%) in r²SCAN+rVV10, 0.35 (39%) in optB88-vdW and 0.16 (18%) in RPBE. On average rev-vdW-DF2 put the 7 from the gas 0.56 eV (77%) too low, the 5 splittings on the surface 0.29 eV (31%) too low and the 3 recombinations 0.28 eV (22%) too high. In rev-vdW-DF2, 29 differences between them of over 0.2 eV (0.87 on average) were 58% off, and 86% had the right sign. So rev-vdW-DF2 missed our pass mark (0.2 eV and 25%, with differences under 50% off and 85% right in sign). RPBE met it. Trends between faces are barely tested. No measured case had a halogen, a precursor or a large ligand, or was on Mo or a silicide.", "That check is of clean faces. Among spectators only two values were checked, water's binding among O on Ru and CO's barrier to burning among O on Rh (with 0.44 of a layer, against the measured 0.5), and the mean absolute error was 0.18 eV (20% of the mean size) in rev-vdW-DF2, 0.33 (37%) in r²SCAN+rVV10, 0.18 (21%) in optB88-vdW and 0.27 (30%) in RPBE. These are too few for a pass.", "A lower arrangement may exist. A fragment that is no step's reactant has seldom had such a start.", "Of 161 random states and tops on covered faces, a search twice as long from another seed found one lower by over 0.1 eV for 29 (18%), by 1.12 eV at most, and only a higher one for 25. It found one for 1 of the 2 that had none.", "In 14 random cases with no spin in the narrower cells, VASP's r²SCAN+rVV10 gave the saddles' heights over their two ends within 0.008 eV of this program's on average (1.0% of their mean size), and 0.04 eV at worst."], "outcome": "The top is a saddle that was converged on DFT's forces, with a negative curvature along its mode. DFT relaxations from its two sides gave the structures before and after it. Those could stop at 0.05 eV/Å, so either may be a shelf and no true minimum.", "top_above_the_reactants_eV": {"covered": {"rev-vdW-DF2": 0.95, "r²SCAN+rVV10": 1.21, "optB88-vdW": 1.0, "RPBE": 0.95, "range": "0.26 eV, 25% of their mean size (0.26 eV without RPBE)"}, "clean": {"rev-vdW-DF2": 0.41, "r²SCAN+rVV10": 0.39, "optB88-vdW": 0.52, "RPBE": 0.63}}, "top_above_the_free_molecule_eV": {"covered": {"rev-vdW-DF2": -0.16, "r²SCAN+rVV10": -0.09, "optB88-vdW": -0.18, "RPBE": 0.59, "range": "0.77 eV, 302% of their mean size (0.09 eV without RPBE)", "signs": "differ, but only by RPBE's"}, "clean": {"rev-vdW-DF2": -0.61, "r²SCAN+rVV10": -0.81, "optB88-vdW": -0.52, "RPBE": 0.23}}, "top_above_the_products_eV": {"covered": {"rev-vdW-DF2": 0.43, "r²SCAN+rVV10": 0.7, "optB88-vdW": 0.37, "RPBE": 0.16, "range": "0.54 eV, 130% of their mean size (0.33 eV without RPBE)"}, "clean": {"rev-vdW-DF2": 0.85, "r²SCAN+rVV10": 0.91, "optB88-vdW": 0.9, "RPBE": 0.89}}, "reaction_energy_eV": {"covered": {"rev-vdW-DF2": 0.52, "r²SCAN+rVV10": 0.51, "optB88-vdW": 0.63, "RPBE": 0.79, "range": "0.28 eV, 46% of their mean size (0.12 eV without RPBE)", "signs": "agree"}, "clean": {"rev-vdW-DF2": -0.44, "r²SCAN+rVV10": -0.52, "optB88-vdW": -0.37, "RPBE": -0.26}}, "rise_of_the_top_from_the_clean_face_eV": {"rev-vdW-DF2": 0.46, "r²SCAN+rVV10": 0.71, "optB88-vdW": 0.34, "RPBE": 0.36, "range": "0.37 eV, 79% of their mean size (0.37 eV without RPBE)", "signs": "agree"}, "rates": {"about": "By transition-state theory, at kT/h over the highest in free energy of the top and the two sides, with no tunnelling, diffusion or count of equivalent paths. Where two fragments meet, a constant is per site, and is to be multiplied by both coverages. The adsorbate's atoms vibrate harmonically on a rigid slab, with imaginary modes and those under 50 cm⁻¹ raised to that, which understates the entropy of what is loosely bound. They leave out the layer's own vibrations and the entropy of its arrangements.", "°C": [200, 300, 400], "forward": {"rev-vdW-DF2_zero_point_change_to_the_top_eV": -0.16, "rev-vdW-DF2_prefactor_over_the_top_at_300_°C_per_s": "5.4e+11", "log10_rate_constant_per_s": {"rev-vdW-DF2": [3.2, 4.7, 5.8], "r²SCAN+rVV10": [0.5, 2.5, 3.8], "optB88-vdW": [2.8, 4.3, 5.4], "RPBE": [3.2, 4.7, 5.8], "range": [2.7, 2.2, 2.0], "range_without_RPBE": [2.7, 2.2, 2.0]}}, "backward": {"rev-vdW-DF2_zero_point_change_to_the_top_eV": -0.03, "rev-vdW-DF2_prefactor_over_the_top_at_300_°C_per_s": "6.0e+12", "log10_rate_constant_per_s": {"rev-vdW-DF2": [8.5, 9.3, 9.8], "r²SCAN+rVV10": [5.6, 6.9, 7.8], "optB88-vdW": [9.2, 9.8, 10.3], "RPBE": [11.3, 11.6, 11.8], "range": [5.7, 4.7, 4.0], "range_without_RPBE": [3.6, 2.9, 2.5]}}, "from_the_gas": {"about": "Of an ideal gas that is trapped at every collision, and then either leaves or takes this step, on 15 sites a nm². It assumes a free way to where the path begins, which may be a ready hole in the layer, so the real chance may be orders of magnitude lower.", "collisions_per_site_and_s_at_10_Pa": [14000.0, 13000.0, 12000.0], "log10_chance_per_collision_if_the_way_in_is_free": {"rev-vdW-DF2": [-2.6, -2.9, -3.2], "r²SCAN+rVV10": [-3.2, -3.5, -3.6], "optB88-vdW": [-2.4, -2.8, -3.0], "RPBE": [-10.5, -9.5, -8.7], "range": [8.1, 6.7, 5.7], "range_without_RPBE": [0.8, 0.7, 0.6]}}}, "in_rev-vdW-DF2": {"apart": {"CH3OH*": "O to 1 Ru", "CH2OH*": "C to 1 Ru; O to 1 Ru", "H*": "H to 3 Ru"}, "along_the_path": {"before": {"eV_against_the_top_on_the_structures_mesh": -0.67, "parting_C1–H2_Å": 1.1, "bonded": "O to 1 Ru"}, "top": {"eV_against_the_top_on_the_structures_mesh": 0.0, "parting_C1–H2_Å": 1.54, "bonded": "C to 1 Ru; H to 1 Ru; O to 1 Ru"}, "after": {"eV_against_the_top_on_the_structures_mesh": -0.44, "parting_C1–H2_Å": 2.44, "bonded": "C to 1 Ru; H to 4 Ru; O to 1 Ru"}}, "at_the_top": {"bonds_to_the_slab_Å": {"C1–Ru(s)": [2.25], "H2–Ru(s)": [1.68], "O5–Ru(s)": [2.18]}, "own_bonds_Å": {"C1–H3": 1.1, "C1–H4": 1.1, "C1–O5": 1.42, "O5–H6": 1.02}, "bader_charge_e": 0.08, "bader_charges_e": {"C1": 0.32, "H2": -0.01, "H3": 0.11, "H4": 0.08, "O5": -1.05, "H6": 0.63}, "work_function_eV": {"the_layer_alone": 6.38, "with_it": 6.18}, "wavenumbers_cm-1": "839i 166 190 269 325 461 728 841 930 965 1123 1160 1402 1415 1722 2690 2958 3031", "to_the_nearest_spectators_Å": ["H6–O(l) 1.56", "H2–O(l) 2.20", "O5–O(l) 2.95"], "structure_Å": "C1 0.00 0.00 1.68; H2 -0.51 0.32 0.27; H3 0.80 0.38 2.34; H4 -0.99 0.33 2.04; O5 0.08 -1.41 1.60; H6 -0.82 -1.77 1.29; Ru(s) 1.04 0.83 -0.13; Ru(s) 1.31 -1.74 -0.17; O(l) -1.97 -2.06 0.27; O(l) -1.81 2.04 -0.20; O(l) 2.44 -3.00 0.81"}}, "doubts": ["The barrier to getting through the layer from the gas has no estimate here, and may be what limits this step."], "run_times": ["a search for a fragment's layers with the learned potential PET-MAD (112 atoms): 3,385 s on 16 vCPUs (AMD EPYC).", "anneals by molecular dynamics, and relaxations with a learned potential, and not DFT (92 atoms): 122 s on one shared H100.", "relaxations with a learned potential, and not DFT (92 atoms): 2 s on one shared H100.", "rev-vdW-DF2 relaxation of a slab in our DFT code, 5 runs (92 atoms): 61 to 129 s each on 16 vCPUs (AMD EPYC).", "rev-vdW-DF2 single point on a slab in our DFT code, with a search for lower electronic states, 4 runs (92 to 98 atoms): 26 to 1,300 s each on 16 vCPUs (AMD EPYC, Intel Xeon).", "a search for a fragment's poses with the learned potential PET-MAD (86 atoms): 232 s on 16 vCPUs (AMD EPYC).", "a search for a step's saddles with the learned potential PET-MAD, 2 runs (86 to 98 atoms): 719 to 1,325 s each on 16 vCPUs (AMD EPYC, Intel Xeon).", "a search for a fragment's poses among spectators with the learned potential PET-MAD (98 atoms): 501 s on 16 vCPUs (AMD EPYC).", "rev-vdW-DF2 search for a saddle and its ends in our DFT code, with the learned potential PET-MAD choosing the steps (98 atoms): 2,073 s on 16 vCPUs (Intel Xeon).", "r²SCAN+rVV10 single point on a slab in our DFT code, with a search for lower electronic states, 2 runs (92 to 98 atoms): 371 to 680 s each on 16 vCPUs (AMD EPYC, Intel Xeon).", "optB88-vdW single point on a slab in our DFT code, with a search for lower electronic states, 2 runs (92 to 98 atoms): 93 to 192 s each on 16 vCPUs (AMD EPYC, Intel Xeon).", "RPBE single point on a slab in our DFT code, with a search for lower electronic states, 2 runs (92 to 98 atoms): 131 to 133 s each on 16 vCPUs (Intel Xeon).", "rev-vdW-DF2 force constants of an adsorbate by finite differences in our DFT code (98 atoms): 2,796 s on 16 vCPUs (Intel Xeon)."]}